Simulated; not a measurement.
{"formula": "RbNaMgO2", "space_group": "C2/c", "property": "relaxed structure and formation energy", "method": {"name": "r²SCAN", "program": "dft", "known_error": "On oxides and halides in our tests, it missed measured formation enthalpies by 0.07 eV per atom and volumes by 1% on average. Its competing phases and elements may have used any of our builds. Put on one zero, their energies agreed within 0.13 meV per atom in nine of ten, but about one magnetic run in fifty ended in another state."}, "notes": ["A learned potential took the relaxation's first steps, and DFT finished it. No distortion of lower symmetry was looked for, except any that an order of spins or orbitals brings, so the crystal may be unstable against one.", "The hull is built from a list of measured and predicted phases of these elements, in the same method. Most of those were relaxed by a learned potential and then loosely by DFT, which in a few left the potential's cell as it was.", "The formation energy is relative to bcc Rb, bcc Na, hcp Mg and O₂ molecules.", "Our list of phases has no other structure of this formula, so none was compared.", "The gap in r²SCAN is typically 20 to 30% too narrow, by our tests."], "structure": {"cell": {"a": 6.739, "b": 10.09, "c": 5.498, "beta": 122.23}, "sites": [["Rb", "4e", 0, 0.1261, 0.25], ["Na", "4e", 0, 0.7697, 0.25], ["Mg", "4e", 0, 0.4937, 0.25], ["O", "8f", 0.1715, 0.3947, 0.1069]], "relaxed_in": "r²SCAN", "before_relaxation": {"source": "a calculated one, made by putting other elements into a structure from the Materials Project or the Crystallography Open Database and relaxing it with the learned potential PET-OMat", "space_group": "C2/c", "cell": {"a": 6.945, "b": 10.185, "c": 5.57, "beta": 123.12}, "sites": [["Rb", "4e", 0, 0.1258, 0.25], ["Na", "4e", 0, 0.7699, 0.25], ["Mg", "4e", 0, 0.4938, 0.25], ["O", "8f", 0.1724, 0.395, 0.1123]]}}, "values": {"formation_energy_eV_per_atom": -1.926, "energy_above_hull_meV_per_atom": 0, "cohesive_energy_eV_per_atom": 3.77, "band_gap_eV": 3.45, "gap_is_direct": true, "least_direct_gap_eV": 3.45, "density_g_per_cm3": 3.46, "volume_Å3_per_atom": 15.81, "magnetic_order": "none", "dimensions_of_bonding": 3, "is_polar": false, "nearest_neighbours_Å": {"Mg–O": 1.98, "Na–O": 2.29, "Rb–Na": 2.94}, "neighbours": {"Rb": "5 Na (2 at 2.94, 1 at 3.60 and 2 at 3.67 Å), 6 O (4 at 3.02 and 2 at 3.20 Å) and 5 Mg (2 at 3.24, 2 at 3.62 and 1 at 3.71 Å) [2 more O at 3.66 Å]", "Na": "4 O (2 at 2.29 and 2 at 2.35 Å), 1 Mg at 2.79 Å, 5 Rb (2 at 2.94, 1 at 3.60 and 2 at 3.67 Å) and 2 Na at 3.03 Å", "Mg": "4 O (2 at 1.98 and 2 at 2.01 Å), 2 Mg at 2.75 Å, 1 Na at 2.79 Å and 2 Rb at 3.24 Å [MgO₄ tetrahedron, angles 93 to 121°]", "O": "2 Mg at 1.98 and 2.01 Å (87° apart), 2 Na at 2.29 and 2.35 Å and 3 Rb (2 at 3.02 and 1 at 3.20 Å)"}, "shortest_distances_of_other_pairs_Å": {"Rb–Rb": 3.75}, "lowest_mixture_of_other_formulas": [{"formula": "RbNaO", "space_group": "P4/nmm", "share_of_atoms": 0.6, "formation_energy_eV_per_atom": -1.214, "structure_is_from": "the Materials Project"}, {"formula": "MgO", "space_group": "Fm-3m", "share_of_atoms": 0.4, "formation_energy_eV_per_atom": -2.973, "structure_is_from": "the Materials Project"}], "energy_above_that_mixture_meV_per_atom": -8}, "notes_on_the_results": {"notes": ["Through its 4 O, Na shares edges with 2 Na and 1 Mg, and corners with 6 Mg. Through its 4 O, Mg shares edges with 1 Na and 2 Mg, and corners with 6 Na. That count leaves out Rb.", "The relaxed crystal is itself among the listed phases, one from our own calculations.", "No moments survive from a start with parallel spins.", "The band gap is direct, at Γ."]}, "run_times": {"relaxation_and_ground_state": ["The learned potential PET-MAD, first guess at the structure, which DFT may not use (10 atoms): 10 s on 4 vCPUs (AMD EPYC).", "r²SCAN single point, 2 runs (10 atoms): 11 s (60 k-points, spin-polarised) and 12 s (252 k-points) on 4 vCPUs.", "r²SCAN relaxation (10 atoms, 60 k-points, 6 steps): 9 s on 4 vCPUs (AMD EPYC).", "r²SCAN single point with band energies, 2 runs (10 atoms, 60 k-points): 9 s (bands at 6 k-points) and 10 s (bands at 127 k-points) on 4 vCPUs (AMD EPYC).", "Together these used 4.1 vCPU-minutes."]}}